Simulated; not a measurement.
{"formula": "Ca3LaSn2", "space_group": "Pmc2_1", "property": "electric field gradients and quadrupole couplings", "method": {"name": "r²SCAN", "program": "dft", "known_error": "In our tests on 74 crystals, none a known magnet or with a U, 83 quadrupole couplings lay typically 10% from the measured ones, but small ones can be far off, and in four salts with nearly degenerate d orbitals Fe's Mössbauer splittings were mostly 1.6 to 3 times too large."}, "notes": ["The gradients are for atoms at rest. Vzz is the tensor's principal value of largest size. A coupling is the size of eQVzz/h, for the isotope's tabulated quadrupole moment Q (Stone, IAEA, INDC(NDS)-0833, 2021). A site's number counts its element's sites in the structure's order.", "Spin–orbit coupling is left out, which can move the gradients at and beside Sn. In our tests it moved some heavy elements' by next to nothing, and Bi's in Bi₂Se₃ by over half.", "The gradients are those of the magnetic state, whose order, uneven filling of the orbitals or slight distortion can give a site a gradient or an asymmetry that the structure's symmetry forbids. Where it makes a site's atoms differ, the largest is given. An NQR line leaves out the hyperfine field of that order, which would split it.", "The remaining notes are on the crystal's structure and ground state.", "r²SCAN can give a metal moments that are too large, or that the real one lacks, and can choose the wrong order."], "caution": "The crystal's structure or ground state is in some doubt; see the notes after the results.", "structure": {"cell": {"a": 4.925, "b": 9.94, "c": 8.02}, "sites": [["Ca", "2a", 0, 0.0731, 0], ["Ca", "2a", 0, 0.3103, 0.3912], ["Ca", "2b", 0.5, 0.183, 0.6793], ["La", "2b", 0.5, 0.4264, 0.0801], ["Sn", "2a", 0, 0.374, 0.7916], ["Sn", "2b", 0.5, 0.1273, 0.2753]], "relaxed_in": "r²SCAN", "starting_structure": "a calculated one from the Alexandria database"}, "values": {"sites": {"Ca1": {"Vzz_1e21_V_per_m2": 0.73, "asymmetry": 0.56, "isotope": "43Ca", "quadrupole_coupling_size_MHz": 0.717, "highest_NQR_line_MHz": 0.149}, "Ca2": {"Vzz_1e21_V_per_m2": 2.0, "asymmetry": 0.42, "isotope": "43Ca", "quadrupole_coupling_size_MHz": 1.97, "highest_NQR_line_MHz": 0.414}, "Ca3": {"Vzz_1e21_V_per_m2": -1.92, "asymmetry": 0.73, "isotope": "43Ca", "quadrupole_coupling_size_MHz": 1.89, "highest_NQR_line_MHz": 0.383}, "La": {"Vzz_1e21_V_per_m2": -3.6, "asymmetry": 0.23, "Vzz_axis": "at 83° to its shortest bond (to Sn)", "isotope": "139La", "quadrupole_coupling_size_MHz": 17.9, "highest_NQR_line_MHz": 3.83}, "Sn1": {"Vzz_1e21_V_per_m2": 4.07, "asymmetry": 0.73}, "Sn2": {"Vzz_1e21_V_per_m2": 2.74, "asymmetry": 0.16}}}, "ground_state": {"method": "r²SCAN", "program": "dft", "energy_above_hull_meV_per_atom": 27, "magnetic_order": "ferromagnetic"}, "notes_on_the_results": {"notes": ["At Ca1, Ca2, Ca3, Sn1 and Sn2, a coarser mesh of k-points may change the gradient by up to a quarter, or by 0.04 × 10²¹ V/m² where it is small.", "The remaining notes are on the crystal's structure and ground state.", "The crystal's relaxation moved far from the starting structure."]}, "run_times": {"this_property": ["r²SCAN single point with electric field gradients, 2 runs (12 atoms, spin-polarised): 96 s (240 k-points) and 2.3 min (480 k-points) on 16 vCPUs (AMD EPYC)."]}}